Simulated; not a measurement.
{"formula": "CaCo2Ge2", "space_group": "I4/mmm", "property": "vacancy", "of": {"defect": "Ge vacancy", "charge": 0}, "method": {"name": "r²SCAN supercell, relaxed in a fixed cell", "program": "dft", "known_error": "In 25 pure metals the vacancy's energy was 0.3 eV from the measured one on average and up to 1.1 eV off; no alloy or metallic compound was checked, and of magnetic compounds only two oxides, whose O vacancies were 0.3 and 0.9 eV too high."}, "notes": ["It is in an antiferromagnetic supercell of 80 atoms that repeats every 11.2 Å.", "In the compound the chemical potential of Ge is at most its element's, and wherever it is lower, the vacancy costs less by as much."], "caution": "Some of these results are doubtful; see the notes after them.", "structure": {"cell": {"a": 3.946, "c": 10.279}, "sites": [["Ca", "2a", 0, 0, 0], ["Co", "4d", 0, 0.5, 0.25], ["Ge", "4e", 0, 0, 0.368]], "relaxed_in": "r²SCAN", "starting_structure": "a calculated one from the Materials Project"}, "values": {"formation_energy_with_its_atom_put_in_its_element_eV": 2.9, "the_same_with_no_atom_moved_eV": 3.31, "element_as": "Ge (space group Fd-3m)", "change_of_net_moment_muB": 4.5}, "ground_state": {"method": "r²SCAN", "program": "dft", "energy_above_hull_meV_per_atom": 0, "magnetic_order": "antiferromagnetic", "kind_of_order_is_decided_in_this_method": false}, "notes_on_the_results": {"notes": ["Those differ slightly, which adds to the error of any difference between the runs, and can by itself fail a check.", "Relaxing moves the nearest atoms: 4 Co by 0.21 Å inwards on average; 1 Ge by 0.08 Å outwards. The only distance that shortens by 0.4 Å or more, to under 3.6 Å, is Co–Co, from 3.95 to 3.43 Å.", "A learned potential (PET-OMat) gave DFT its first guess, and found no other low minimum by pushing the atoms around this vacancy.", "The remaining notes are on the crystal's structure and ground state.", "The magnetic order is undecided, since the lowest states are too close to rank with confidence. DFT often gives a metal weak moments that the real one lacks, so this one's may not be real."]}, "run_times": {"this_property": ["The learned potential PET-OMat, relaxations of a supercell with a vacancy (79 atoms, 1 defect position): 45 s on 16 vCPUs (AMD EPYC).", "r²SCAN relaxation in a fixed cell, with its SCF unconverged (79 atoms, 16 k-points, spin-polarised): 19 min on 16 vCPUs (AMD EPYC).", "r²SCAN relaxation in a fixed cell (79 atoms, 16 k-points, spin-polarised, 7 steps): 2.6 h on 32 vCPUs (Intel Xeon).", "r²SCAN single point, 3 runs (spin-polarised): from 27 s (10 atoms, 1,176 k-points) to 15 min (79 atoms, 147 k-points) on 16 vCPUs (AMD EPYC), summing to 18 min.", "r²SCAN single point (10 atoms, 128 k-points, spin-polarised): 12 s on 4 vCPUs (AMD EPYC).", "r²SCAN relaxation in a fixed cell (80 atoms, 16 k-points, spin-polarised, 4 steps): 2.9 min on 16 vCPUs (AMD EPYC).", "Together these used 95 vCPU-hours.", "Its runs, timed or not, include those on the perfect crystal, but not any shared ones behind its element's energy."]}}